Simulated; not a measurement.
{"formula": "Ho5Ir2O12", "space_group": "C2/m", "property": "magnetic ground state among collinear orders", "method": {"name": "r²SCAN", "program": "our DFT code", "known_error": "On oxides and halides that come out as metals without a U in our tests, it told rightly whether a magnet has a net moment or is an antiferromagnet in 25 of 44, and gave moments to 32 of 38 that have no magnetic order. Its competing phases and elements may have used any of our builds. Put on one zero, their energies agreed within 0.13 meV per atom in nine of ten, but about one magnetic run in fifty ended in another state."}, "notes": ["The moments are spins alone, and a site's is that within a sphere whose radius is about 0.4 of its atom's shortest bond. That holds only a third to three quarters of a 4d or 5d ion's spin.", "A label such as O1 counts that element's sites, in the structure's order.", "The values with spin–orbit coupling rest on a further run, with no atom moved and the spins started along c. All the others leave it out. That run, and the one without it on the same k-points, are VASP's in r²SCAN, since our DFT code can't add it with our PAW files that hold 4f electrons in the core. VASP's hold them there too.", "Ho is calculated as trivalent, with its 4f electrons held in the core, so their moment and levels are left out. Its PAW file is pslibrary's, regenerated with an added f projector that was set by agreement with VASP.", "Without a U, r²SCAN can turn an insulating oxide or halide with moments into a metal.", "The ground state's values with spin–orbit coupling are our DFT code's without it, plus the changes that VASP finds in r²SCAN, since our DFT code can't add it with our PAW files that hold 4f electrons in the core.", "The magnetic orders were compared without spin–orbit coupling, which is strong on Ir, and can change which is lowest.", "r²SCAN can give a metal moments that are too large, or that the real one lacks, and can choose the wrong order."], "caution": "Some of these results are doubtful; see the notes after them.", "values": {"magnetic_order_without_4f_moments": "ferromagnetic", "kind_of_order_is_decided_in_this_method": false, "net_moment_without_4f_moments_μB_per_formula_unit": 3.0, "magnetisation_without_4f_moments_T": 0.14, "site_moments_without_4f_moments_μB": {"Ir": 0.65, "O1": 0.14, "O2": 0.06, "O4": 0.14}, "spin_polarisation_at_fermi_level_percent_without_4f_moments": -100, "whole_band_gap_of_the_insulating_spin_eV": 2.86, "with_spin_orbit": {"sizes_of_spin_moments_without_4f_moments_μB": {"Ir": 0.49}, "net_spin_moment_without_4f_moments_μB_per_formula_unit": 2.23}, "without_it_on_the_same_k_points": {"sizes_of_spin_moments_without_4f_moments_μB": {"Ir": 0.65}, "net_spin_moment_without_4f_moments_μB_per_formula_unit": 3.0}, "list_of_orders": [{"order": "spins opposed in none of the Ir–Ir pairs at 2.92 Å, all at 6.11 Å and none at 7.16 Å", "energy_meV_per_magnetic_atom": -1.5}, {"order": "spins opposed in none of the Ir–Ir pairs at 2.92 Å, all at 6.11 Å and all at 7.16 Å", "energy_meV_per_magnetic_atom": -0.9}, {"order": "parallel spins", "energy_meV_per_magnetic_atom": 0}, {"order": "spins opposed in none of the Ir–Ir pairs at 2.92 Å, none at 6.11 Å and all at 7.16 Å", "energy_meV_per_magnetic_atom": 0.0}, {"order": "spins opposed in all of the Ir–Ir pairs at 2.92 Å, half at 6.11 Å and all at 7.16 Å", "energy_meV_per_magnetic_atom": 4.5}]}, "structure": {"cell": {"a": 12.223, "b": 5.903, "c": 7.159, "beta": 107.15}, "sites": [["Ho", "2a", 0, 0, 0], ["Ho", "4i", 0.3006, 0, 0.1386], ["Ho", "4i", 0.3084, 0, 0.6712], ["Ir", "4h", 0, 0.2472, 0.5], ["O", "4i", 0.0002, 0, 0.3168], ["O", "4i", 0.5002, 0, 0.6901], ["O", "8j", 0.1522, 0.2495, 0.0732], ["O", "8j", 0.1663, 0.2645, 0.585]], "relaxed_in": "r²SCAN", "starting_structure": "a calculated one from the Alexandria database"}, "ground_state": {"method": "r²SCAN", "program": "our DFT code", "energy_above_hull_meV_per_atom": 13}, "notes_on_the_results": {"notes": ["By their coarse meshes of k-points, the list's energies can be several meV off.", "The polarisation is averaged over about 0.1 eV, and is negative since it favours the minority spin.", "The magnetic order is undecided, since the lowest states are too close to rank with confidence. One of them has opposed spins and no net moment, and the values are for another.", "This is the lowest state found from 14 collinear starts. The list's distances and energies, per Ir, are from rougher runs with fewer k-points, on the structure relaxed from parallel spins. With the full k-points, and relaxed only where that promised a gain, the best other state lies 0.1 meV per Ir higher. The list leaves out further states, from +4.6 up.", "It is a half-metal, with its gap in the majority spin.", "Spin–orbit coupling takes the ground state's density of states at the Fermi level from 0.24 to 0.08 per eV per atom."]}}